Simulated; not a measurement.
{"material": "amorphous Al₀.₇Ga₀.₃O₁.₂₉N₀.₁₄ on 4H-SiC", "family": "amorphous insulators on GaN and silicon carbide", "design": {"channel": "4H-SiC", "host": "Al", "guest": "Ga", "share": 0.3, "nitrogen": 0.1}, "what": "one periodic stack of amorphous Al₀.₇Ga₀.₃O₁.₂₉N₀.₁₄ and 4H-SiC(0001), with two interfaces", "formula": "Al35Ga15C120H24N8O75Si120", "method": "Quenched from the melt with the learned potential PET-MAD, and partly relaxed in r²SCAN with the channel's inner planes held. The barriers use this stack's line-up, HSE06 edges for the channel, and dielectric-dependent PBE0 edges for the vibrating glass. The channel is two mirrored halves, whose backs are capped with hydrogen and face each other across a gap.", "check_against_measurements": {"summary": "Barriers for holes were compared with 18 photoemission values from three groups, mostly of simple oxides on GaN. A change of insulator within one group's values was 0.63 eV off, against 1.03 eV for predicting no change, but among the metal oxides alone it was hardly better than predicting no change. Barriers for electrons failed the same check (1.6 eV off, no better than no change), and oxynitrides, the interface's own dipole and the other properties are unchecked.", "properties": {"barrier for holes": {"bar": "missed, with an error in a change of 0.63 eV, where 0.5 was allowed and predicting no change gives 1.03", "least_change_taken_as_resolved": "0.65 eV"}}, "failed": {"barrier for electrons": "an error in a change of 1.63 eV, against a bar of 0.50 and 1.60 for predicting no change"}}, "known_limit": "Against 12 measured cases on GaN and SiC, ten of this method's conduction edges were within about 0.8 eV, as often high as low. MgO's was about 3 eV too low, and that of an oxide of Al and Ti 1.5 eV too high. So a change in the barrier for electrons between insulators was no better than predicting none.", "caveats": ["By our own rule, a cell is partly crystallised if its cations' strongest Bragg peak is over half a perfect crystal's. Glassy ones have 0.15 to 0.4 of it, and some lie between.", "The hybrid's gaps of these glasses can miss those of real films by about 2 eV either way. Silica's is 9.9 eV against a measured 8.9 (Afanas'ev and Stesmans, 2000), and MgO's barriers on GaN are 2.3 eV for holes and 0.1 for electrons, against a measured 1.2 and 2.8 (Supardan and colleagues, 2019)."], "against_photoemission": "This very pair wasn't compared. In the check's Al₂O₃ on 4H-SiC, the insulator's conduction edge over the channel's valence edge is 0.82 eV below one group's measured value, and the barrier for holes is 0.71 eV above one group's measured value. Nitrogen moves the valence edge, and this design may miss by another amount.", "quench_ps": 13.8, "partly_crystallised": false, "strongest_bragg_peak_of_the_cations": 0.233, "barriers_ev": {"electrons": -0.16, "holes": 2.532}, "r2scan_gap_at_one_k_point_ev": 2.631, "largest_force_left_ev_angstrom": 0.046, "structure_from_learned_potential": {"lattice_angstrom": [[9.228, 5.328, 0.0], [-9.228, 5.328, 0.0], [0.0, 0.0, 45.002]], "sites_fractional": [["Si", 0.9969, 0.5032, 0.6091], ["Si", 0.168, 0.8359, 0.6092], ["Si", 0.9979, 0.9971, 0.61], ["Si", 0.1648, 0.3355, 0.6095], ["Si", 0.3336, 0.6647, 0.6088], ["Si", 0.3356, 0.1699, 0.609], ["Si", 0.4964, 0.4994, 0.6086], ["Si", 0.6709, 0.8363, 0.6095], ["Si", 0.4998, 0.0014, 0.6097], ["Si", 0.6672, 0.333, 0.6091], ["Si", 0.8292, 0.6645, 0.6075], ["Si", 0.8326, 0.1727, 0.6117], ["C", 0.1673, 0.6674, 0.5958], ["C", 0.3349, 0.0031, 0.5948], ["C", 0.1663, 0.1674, 0.5965], ["C", 0.3314, 0.4993, 0.5944], ["C", 0.5006, 0.8343, 0.596], ["C", 0.5016, 0.3354, 0.5952], ["C", 0.6633, 0.6677, 0.5948], ["C", 0.8342, 0.0053, 0.5963], ["C", 0.6665, 0.1666, 0.5957], ["C", 0.8309, 0.4986, 0.5942], ["C", 0.9994, 0.8322, 0.5949], ["C", 0.9979, 0.3349, 0.5961], ["Si", 0.1666, 0.6667, 0.5534], ["Si", 0.3337, 0.0007, 0.5531], ["Si", 0.1665, 0.1666, 0.5537], ["Si", 0.3329, 0.4998, 0.5528], ["Si", 0.5001, 0.8336, 0.5534], ["Si", 0.5005, 0.3336, 0.553], ["Si", 0.6657, 0.6669, 0.553], ["Si", 0.8334, 0.0015, 0.5538], ["Si", 0.6669, 0.1665, 0.5534], ["Si", 0.8329, 0.4995, 0.5528], ["Si", 0.0001, 0.8333, 0.5532], ["Si", 0.9991, 0.3331, 0.5536], ["C", 0.1667, 0.5, 0.5391], ["C", 0.3333, 0.8333, 0.5391], ["C", 0.1667, 1.0, 0.5391], ["C", 0.3333, 0.3333, 0.5391], ["C", 0.5, 0.6667, 0.5391], ["C", 0.5, 0.1667, 0.5391], ["C", 0.6667, 0.5, 0.5391], ["C", 0.8333, 0.8333, 0.5391], ["C", 0.6667, 1.0, 0.5391], ["C", 0.8333, 0.3333, 0.5391], ["C", 0.0, 0.6667, 0.5391], ["C", 0.0, 0.1667, 0.5391], ["Si", 0.1667, 0.5, 0.4971], ["Si", 0.3333, 0.8333, 0.4971], ["Si", 0.1667, 1.0, 0.4971], ["Si", 0.3333, 0.3333, 0.4971], ["Si", 0.5, 0.6667, 0.4971], ["Si", 0.5, 0.1667, 0.4971], ["Si", 0.6667, 0.5, 0.4971], ["Si", 0.8333, 0.8333, 0.4971], ["Si", 0.6667, 1.0, 0.4971], ["Si", 0.8333, 0.3333, 0.4971], ["Si", 0.0, 0.6667, 0.4971], ["Si", 0.0, 0.1667, 0.4971], ["C", 0.1667, 0.6667, 0.483], ["C", 0.3333, 0.0, 0.483], ["C", 0.1667, 0.1667, 0.483], ["C", 0.3333, 0.5, 0.483], ["C", 0.5, 0.8333, 0.483], ["C", 0.5, 0.3333, 0.483], ["C", 0.6667, 0.6667, 0.483], ["C", 0.8333, 0.0, 0.483], ["C", 0.6667, 0.1667, 0.483], ["C", 0.8333, 0.5, 0.483], ["C", 0.0, 0.8333, 0.483], ["C", 0.0, 0.3333, 0.483], ["Si", 0.1667, 0.6667, 0.4411], ["Si", 0.3333, 0.0, 0.4411], ["Si", 0.1667, 0.1667, 0.4411], ["Si", 0.3333, 0.5, 0.4411], ["Si", 0.5, 0.8333, 0.4411], ["Si", 0.5, 0.3333, 0.4411], ["Si", 0.6667, 0.6667, 0.4411], ["Si", 0.8333, 0.0, 0.4411], ["Si", 0.6667, 0.1667, 0.4411], ["Si", 0.8333, 0.5, 0.4411], ["Si", 0.0, 0.8333, 0.4411], ["Si", 0.0, 0.3333, 0.4411], ["C", 1.0, 0.5, 0.4272], ["C", 0.1667, 0.8333, 0.4272], ["C", 0.0, 0.0, 0.4272], ["C", 0.1667, 0.3333, 0.4272], ["C", 0.3333, 0.6667, 0.4272], ["C", 0.3333, 0.1667, 0.4272], ["C", 0.5, 0.5, 0.4272], ["C", 0.6667, 0.8333, 0.4272], ["C", 0.5, 1.0, 0.4272], ["C", 0.6667, 0.3333, 0.4272], ["C", 0.8333, 0.6667, 0.4272], ["C", 0.8333, 0.1667, 0.4272], ["Si", 1.0, 0.5, 0.3852], ["Si", 0.1667, 0.8333, 0.3852], ["Si", 0.0, 0.0, 0.3852], ["Si", 0.1667, 0.3333, 0.3852], ["Si", 0.3333, 0.6667, 0.3852], ["Si", 0.3333, 0.1667, 0.3852], ["Si", 0.5, 0.5, 0.3852], ["Si", 0.6667, 0.8333, 0.3852], ["Si", 0.5, 1.0, 0.3852], ["Si", 0.6667, 0.3333, 0.3852], ["Si", 0.8333, 0.6667, 0.3852], ["Si", 0.8333, 0.1667, 0.3852], ["C", 0.1667, 0.6667, 0.3711], ["C", 0.3333, 0.0, 0.3711], ["C", 0.1667, 0.1667, 0.3711], ["C", 0.3333, 0.5, 0.3711], ["C", 0.5, 0.8333, 0.3711], ["C", 0.5, 0.3333, 0.3711], ["C", 0.6667, 0.6667, 0.3711], ["C", 0.8333, 0.0, 0.3711], ["C", 0.6667, 0.1667, 0.3711], ["C", 0.8333, 0.5, 0.3711], ["C", 0.0, 0.8333, 0.3711], ["C", 0.0, 0.3333, 0.3711], ["H", 0.1667, 0.6667, 0.3474], ["H", 0.3333, 0.0, 0.3474], ["H", 0.1667, 0.1667, 0.3474], ["H", 0.3333, 0.5, 0.3474], ["H", 0.5, 0.8333, 0.3474], ["H", 0.5, 0.3333, 0.3474], ["H", 0.6667, 0.6667, 0.3474], ["H", 0.8333, 0.0, 0.3474], ["H", 0.6667, 0.1667, 0.3474], ["H", 0.8333, 0.5, 0.3474], ["H", 0.0, 0.8333, 0.3474], ["H", 0.0, 0.3333, 0.3474], ["Si", 0.0047, 0.5058, 0.9998], ["Si", 0.1666, 0.8366, 0.9995], ["Si", 0.0018, 0.0102, 0.0012], ["Si", 0.1702, 0.3375, 0.0017], ["Si", 0.335, 0.6709, 0.9994], ["Si", 0.3321, 0.1708, 0.0002], ["Si", 0.5027, 0.5013, 0.9981], ["Si", 0.6691, 0.8412, 0.999], ["Si", 0.5046, 0.004, 0.999], ["Si", 0.6635, 0.3387, 0.0017], ["Si", 0.8375, 0.6829, 0.9958], ["Si", 0.8322, 0.1767, 0.0021], ["C", 0.1676, 0.6701, 0.0143], ["C", 0.3358, 0.0035, 0.0125], ["C", 0.1684, 0.1714, 0.0152], ["C", 0.3371, 0.5048, 0.0132], ["C", 0.5015, 0.8373, 0.0133], ["C", 0.4982, 0.3362, 0.0151], ["C", 0.6685, 0.6725, 0.0121], ["C", 0.8334, 0.0076, 0.0142], ["C", 0.6652, 0.1715, 0.0151], ["C", 0.8365, 0.5094, 0.011], ["C", 0.0018, 0.8411, 0.0134], ["C", 0.0027, 0.3397, 0.0146], ["Si", 0.1666, 0.667, 0.0559], ["Si", 0.334, 0.0005, 0.0553], ["Si", 0.1672, 0.1673, 0.0566], ["Si", 0.3346, 0.5012, 0.0555], ["Si", 0.5002, 0.8339, 0.0555], ["Si", 0.4993, 0.3337, 0.0563], ["Si", 0.6671, 0.6676, 0.0548], ["Si", 0.833, 0.0009, 0.0561], ["Si", 0.6658, 0.1668, 0.0565], ["Si", 0.8344, 0.5028, 0.055], ["Si", 0.9998, 0.8341, 0.0555], ["Si", 0.0006, 0.3348, 0.0565], ["C", 0.1667, 0.5, 0.0698], ["C", 0.3333, 0.8333, 0.0698], ["C", 0.1667, 1.0, 0.0698], ["C", 0.3333, 0.3333, 0.0698], ["C", 0.5, 0.6667, 0.0698], ["C", 0.5, 0.1667, 0.0698], ["C", 0.6667, 0.5, 0.0698], ["C", 0.8333, 0.8333, 0.0698], ["C", 0.6667, 1.0, 0.0698], ["C", 0.8333, 0.3333, 0.0698], ["C", 0.0, 0.6667, 0.0698], ["C", 0.0, 0.1667, 0.0698], ["Si", 0.1667, 0.5, 0.1119], ["Si", 0.3333, 0.8333, 0.1119], ["Si", 0.1667, 1.0, 0.1119], ["Si", 0.3333, 0.3333, 0.1119], ["Si", 0.5, 0.6667, 0.1119], ["Si", 0.5, 0.1667, 0.1119], ["Si", 0.6667, 0.5, 0.1119], ["Si", 0.8333, 0.8333, 0.1119], ["Si", 0.6667, 1.0, 0.1119], ["Si", 0.8333, 0.3333, 0.1119], ["Si", 0.0, 0.6667, 0.1119], ["Si", 0.0, 0.1667, 0.1119], ["C", 0.1667, 0.6667, 0.1259], ["C", 0.3333, 0.0, 0.1259], ["C", 0.1667, 0.1667, 0.1259], ["C", 0.3333, 0.5, 0.1259], ["C", 0.5, 0.8333, 0.1259], ["C", 0.5, 0.3333, 0.1259], ["C", 0.6667, 0.6667, 0.1259], ["C", 0.8333, 0.0, 0.1259], ["C", 0.6667, 0.1667, 0.1259], ["C", 0.8333, 0.5, 0.1259], ["C", 0.0, 0.8333, 0.1259], ["C", 0.0, 0.3333, 0.1259], ["Si", 0.1667, 0.6667, 0.1679], ["Si", 0.3333, 0.0, 0.1679], ["Si", 0.1667, 0.1667, 0.1679], ["Si", 0.3333, 0.5, 0.1679], ["Si", 0.5, 0.8333, 0.1679], ["Si", 0.5, 0.3333, 0.1679], ["Si", 0.6667, 0.6667, 0.1679], ["Si", 0.8333, 0.0, 0.1679], ["Si", 0.6667, 0.1667, 0.1679], ["Si", 0.8333, 0.5, 0.1679], ["Si", 0.0, 0.8333, 0.1679], ["Si", 0.0, 0.3333, 0.1679], ["C", 1.0, 0.5, 0.1817], ["C", 0.1667, 0.8333, 0.1817], ["C", 0.0, 0.0, 0.1817], ["C", 0.1667, 0.3333, 0.1817], ["C", 0.3333, 0.6667, 0.1817], ["C", 0.3333, 0.1667, 0.1817], ["C", 0.5, 0.5, 0.1817], ["C", 0.6667, 0.8333, 0.1817], ["C", 0.5, 1.0, 0.1817], ["C", 0.6667, 0.3333, 0.1817], ["C", 0.8333, 0.6667, 0.1817], ["C", 0.8333, 0.1667, 0.1817], ["Si", 1.0, 0.5, 0.2238], ["Si", 0.1667, 0.8333, 0.2238], ["Si", 0.0, 0.0, 0.2238], ["Si", 0.1667, 0.3333, 0.2238], ["Si", 0.3333, 0.6667, 0.2238], ["Si", 0.3333, 0.1667, 0.2238], ["Si", 0.5, 0.5, 0.2238], ["Si", 0.6667, 0.8333, 0.2238], ["Si", 0.5, 1.0, 0.2238], ["Si", 0.6667, 0.3333, 0.2238], ["Si", 0.8333, 0.6667, 0.2238], ["Si", 0.8333, 0.1667, 0.2238], ["C", 0.1667, 0.6667, 0.2378], ["C", 0.3333, 0.0, 0.2378], ["C", 0.1667, 0.1667, 0.2378], ["C", 0.3333, 0.5, 0.2378], ["C", 0.5, 0.8333, 0.2378], ["C", 0.5, 0.3333, 0.2378], ["C", 0.6667, 0.6667, 0.2378], ["C", 0.8333, 0.0, 0.2378], ["C", 0.6667, 0.1667, 0.2378], ["C", 0.8333, 0.5, 0.2378], ["C", 0.0, 0.8333, 0.2378], ["C", 0.0, 0.3333, 0.2378], ["H", 0.1667, 0.6667, 0.2616], ["H", 0.3333, 0.0, 0.2616], ["H", 0.1667, 0.1667, 0.2616], ["H", 0.3333, 0.5, 0.2616], ["H", 0.5, 0.8333, 0.2616], ["H", 0.5, 0.3333, 0.2616], ["H", 0.6667, 0.6667, 0.2616], ["H", 0.8333, 0.0, 0.2616], ["H", 0.6667, 0.1667, 0.2616], ["H", 0.8333, 0.5, 0.2616], ["H", 0.0, 0.8333, 0.2616], ["H", 0.0, 0.3333, 0.2616], ["N", 0.129, 0.7617, 0.7873], ["O", 0.9138, 0.494, 0.6989], ["Al", 0.6505, 0.1526, 0.6742], ["O", 0.9475, 0.5208, 0.8172], ["Al", 0.6237, 0.9271, 0.9326], ["Al", 0.6168, 0.7864, 0.8795], ["Ga", 0.4035, 0.4399, 0.8852], ["O", 0.8301, 0.2125, 0.9657], ["O", 0.2443, 0.4542, 0.7503], ["O", 0.8262, 0.1974, 0.6495], ["Al", 0.3342, 0.3723, 0.733], ["Al", 0.6404, 0.4727, 0.76], ["O", 0.5265, 0.2084, 0.6945], ["Al", 0.4698, 0.3206, 0.9425], ["Ga", 0.9735, 0.0854, 0.7894], ["O", 0.2677, 0.12, 0.8517], ["Al", 0.564, 0.1351, 0.89], ["Ga", 0.885, 0.8804, 0.9383], ["O", 0.0937, 0.8666, 0.8658], ["Al", 0.1397, 0.6555, 0.8192], ["O", 0.9347, 0.3094, 0.8646], ["Ga", 0.9724, 0.3752, 0.6732], ["Al", 0.9554, 0.5788, 0.7784], ["N", 0.8616, 0.5568, 0.8781], ["Ga", 0.5843, 0.0306, 0.8358], ["Ga", 0.8127, 0.7741, 0.7444], ["O", 0.3919, 0.9531, 0.8219], ["N", 0.6954, 0.1099, 0.9126], ["O", 0.6423, 0.3246, 0.9656], ["Al", 0.3491, 0.7682, 0.8842], ["Al", 0.3054, 0.4902, 0.6683], ["O", 0.0031, 0.0304, 0.9649], ["O", 0.4799, 0.2343, 0.8062], ["O", 0.1989, 0.7303, 0.7279], ["O", 0.7424, 0.7848, 0.7032], ["O", 0.1596, 0.817, 0.9637], ["O", 0.2546, 0.421, 0.8594], ["Ga", 0.8363, 0.401, 0.8545], ["Al", 0.7037, 0.5805, 0.8758], ["O", 0.0741, 0.0058, 0.9137], ["O", 0.4026, 0.4506, 0.6977], ["O", 0.3545, 0.1725, 0.6463], ["Al", 0.153, 0.5414, 0.7282], ["O", 0.9816, 0.5092, 0.6453], ["Al", 0.1806, 0.6821, 0.9472], ["O", 0.4677, 0.7075, 0.6977], ["O", 0.1538, 0.4666, 0.6933], ["O", 0.9628, 0.1458, 0.7499], ["O", 0.963, 0.7688, 0.6847], ["O", 0.8067, 0.6487, 0.6426], ["O", 0.4025, 0.9662, 0.8801], ["O", 0.5031, 0.4776, 0.9629], ["O", 0.5768, 0.6035, 0.8984], ["O", 0.6766, 0.84, 0.6466], ["O", 0.6688, 0.5106, 0.6903], ["Ga", 0.5143, 0.8346, 0.6635], ["Al", 0.5362, 0.8452, 0.7241], ["Al", 0.3869, 0.1484, 0.7237], ["O", 0.6737, 0.5399, 0.8], ["Ga", 0.0612, 0.8972, 0.7824], ["O", 0.1962, 0.7151, 0.855], ["Al", 0.2818, 0.9541, 0.8511], ["O", 0.1794, 0.6953, 0.9083], ["Al", 0.8514, 0.5836, 0.6745], ["O", 0.5408, 0.2361, 0.9179], ["O", 0.2256, 0.5588, 0.8072], ["O", 0.3783, 0.4039, 0.8137], ["O", 0.6828, 0.313, 0.7606], ["O", 0.621, 0.9923, 0.6988], ["O", 0.6086, 0.6137, 0.7444], ["Al", 0.5855, 0.6105, 0.704], ["O", 0.633, 0.054, 0.7942], ["O", 0.4355, 0.6951, 0.859], ["Al", 0.2963, 0.2011, 0.8149], ["O", 0.849, 0.7158, 0.9599], ["O", 0.7287, 0.7319, 0.854], ["N", 0.1517, 0.0921, 0.7915], ["O", 0.9856, 0.9821, 0.6452], ["O", 0.3516, 0.6584, 0.6459], ["Al", 0.0733, 0.2911, 0.8486], ["Ga", 0.5253, 0.3546, 0.668], ["Al", 0.2873, 0.8428, 0.7605], ["O", 0.1523, 0.325, 0.9652], ["Al", 0.5895, 0.876, 0.7811], ["O", 0.3212, 0.179, 0.9638], ["N", 0.0074, 0.4616, 0.7574], ["O", 0.55, 0.4232, 0.86], ["Ga", 0.1051, 0.8266, 0.7114], ["N", 0.4987, 0.9991, 0.6493], ["O", 0.0285, 0.502, 0.9612], ["Al", 0.8104, 0.0716, 0.7204], ["O", 0.4926, 0.8029, 0.9085], ["O", 0.5431, 0.7269, 0.8052], ["O", 0.0127, 0.2332, 0.9175], ["Ga", 0.837, 0.3791, 0.7331], ["O", 0.3969, 0.0404, 0.7551], ["O", 0.3316, 0.3101, 0.9156], ["Al", 0.1, 0.0307, 0.875], ["O", 0.7733, 0.9044, 0.9087], ["Al", 0.5448, 0.1541, 0.78], ["Al", 0.6542, 0.1912, 0.9444], ["Ga", 0.721, 0.7333, 0.8136], ["O", 0.2364, 0.1894, 0.7213], ["O", 0.8193, 0.235, 0.7058], ["O", 0.0397, 0.2706, 0.8084], ["Ga", 0.1525, 0.1789, 0.9361], ["O", 0.325, 0.675, 0.9635], ["O", 0.4699, 0.4773, 0.6452], ["O", 0.6621, 0.3221, 0.6463], ["O", 0.6472, 0.2184, 0.8546], ["Al", 0.0524, 0.6942, 0.8806], ["O", 0.6837, 0.9684, 0.8591], ["O", 0.0032, 0.1123, 0.8626], ["Ga", 0.8497, 0.1151, 0.8891], ["O", 0.8355, 0.5946, 0.7537], ["N", 0.8567, 0.8678, 0.7878], ["O", 0.9328, 0.0426, 0.6983], ["Al", 0.3747, 0.5701, 0.828], ["O", 0.165, 0.354, 0.6457], ["O", 0.6939, 0.9266, 0.747], ["O", 0.4327, 0.8096, 0.7577], ["O", 0.4649, 0.3312, 0.7468], ["O", 0.1893, 0.8537, 0.6448], ["O", 0.2806, 0.9849, 0.6998], ["Al", 0.3299, 0.0053, 0.6621], ["Al", 0.001, 0.3249, 0.9483], ["Al", 0.8761, 0.8795, 0.6747], ["O", 0.5365, 0.0161, 0.9624], ["Al", 0.1182, 0.4112, 0.7811], ["O", 0.6853, 0.8636, 0.9629], ["Al", 0.0553, 0.0743, 0.7279], ["Al", 0.5433, 0.4067, 0.8219], ["N", 0.0246, 0.8957, 0.7401]]}, "structure_after_r2scan": {"lattice_angstrom": [[9.228, 5.328, 0.0], [-9.228, 5.328, 0.0], [0.0, 0.0, 45.002]], "sites_fractional": [["Si", 0.9966, 0.5032, 0.6081], ["Si", 0.1686, 0.8353, 0.6089], ["Si", 0.9961, 0.9922, 0.6108], ["Si", 0.1639, 0.334, 0.6092], ["Si", 0.3318, 0.6624, 0.6085], ["Si", 0.3359, 0.1671, 0.6091], ["Si", 0.4951, 0.4973, 0.6089], ["Si", 0.668, 0.8322, 0.6091], ["Si", 0.5017, 0.0005, 0.6092], ["Si", 0.6683, 0.3364, 0.6083], ["Si", 0.8295, 0.666, 0.6081], ["Si", 0.8311, 0.1691, 0.6118], ["C", 0.1671, 0.6666, 0.5955], ["C", 0.3355, 0.0019, 0.5946], ["C", 0.1653, 0.165, 0.5974], ["C", 0.3305, 0.4976, 0.5944], ["C", 0.4992, 0.8318, 0.5955], ["C", 0.4999, 0.3337, 0.595], ["C", 0.6627, 0.665, 0.5948], ["C", 0.8335, 0.0026, 0.5966], ["C", 0.6673, 0.1678, 0.5958], ["C", 0.8319, 0.5013, 0.5939], ["C", 0.9995, 0.8309, 0.5947], ["C", 0.9969, 0.3333, 0.596], ["Si", 0.1667, 0.6666, 0.5532], ["Si", 0.3339, 0.0006, 0.553], ["Si", 0.1663, 0.1659, 0.5539], ["Si", 0.3329, 0.4996, 0.5528], ["Si", 0.4998, 0.8329, 0.5533], ["Si", 0.5, 0.3333, 0.553], ["Si", 0.6656, 0.6662, 0.553], ["Si", 0.8334, 0.001, 0.5539], ["Si", 0.667, 0.1666, 0.5534], ["Si", 0.8331, 0.5004, 0.5526], ["Si", 1.0, 0.8328, 0.5532], ["Si", 0.9988, 0.3326, 0.5535], ["C", 0.1667, 0.5, 0.5391], ["C", 0.3333, 0.8333, 0.5391], ["C", 0.1667, 1.0, 0.5391], ["C", 0.3333, 0.3333, 0.5391], ["C", 0.5, 0.6667, 0.5391], ["C", 0.5, 0.1667, 0.5391], ["C", 0.6667, 0.5, 0.5391], ["C", 0.8333, 0.8333, 0.5391], ["C", 0.6667, 1.0, 0.5391], ["C", 0.8333, 0.3333, 0.5391], ["C", 0.0, 0.6667, 0.5391], ["C", 0.0, 0.1667, 0.5391], ["Si", 0.1667, 0.5, 0.4971], ["Si", 0.3333, 0.8333, 0.4971], ["Si", 0.1667, 1.0, 0.4971], ["Si", 0.3333, 0.3333, 0.4971], ["Si", 0.5, 0.6667, 0.4971], ["Si", 0.5, 0.1667, 0.4971], ["Si", 0.6667, 0.5, 0.4971], ["Si", 0.8333, 0.8333, 0.4971], ["Si", 0.6667, 1.0, 0.4971], ["Si", 0.8333, 0.3333, 0.4971], ["Si", 0.0, 0.6667, 0.4971], ["Si", 0.0, 0.1667, 0.4971], ["C", 0.1667, 0.6667, 0.483], ["C", 0.3333, 0.0, 0.483], ["C", 0.1667, 0.1667, 0.483], ["C", 0.3333, 0.5, 0.483], ["C", 0.5, 0.8333, 0.483], ["C", 0.5, 0.3333, 0.483], ["C", 0.6667, 0.6667, 0.483], ["C", 0.8333, 0.0, 0.483], ["C", 0.6667, 0.1667, 0.483], ["C", 0.8333, 0.5, 0.483], ["C", 0.0, 0.8333, 0.483], ["C", 0.0, 0.3333, 0.483], ["Si", 0.1667, 0.6667, 0.4411], ["Si", 0.3333, 0.0, 0.4411], ["Si", 0.1667, 0.1667, 0.4411], ["Si", 0.3333, 0.5, 0.4411], ["Si", 0.5, 0.8333, 0.4411], ["Si", 0.5, 0.3333, 0.4411], ["Si", 0.6667, 0.6667, 0.4411], ["Si", 0.8333, 0.0, 0.4411], ["Si", 0.6667, 0.1667, 0.4411], ["Si", 0.8333, 0.5, 0.4411], ["Si", 0.0, 0.8333, 0.4411], ["Si", 0.0, 0.3333, 0.4411], ["C", 1.0, 0.5, 0.4272], ["C", 0.1667, 0.8333, 0.4272], ["C", 0.0, 0.0, 0.4272], ["C", 0.1667, 0.3333, 0.4272], ["C", 0.3333, 0.6667, 0.4272], ["C", 0.3333, 0.1667, 0.4272], ["C", 0.5, 0.5, 0.4272], ["C", 0.6667, 0.8333, 0.4272], ["C", 0.5, 1.0, 0.4272], ["C", 0.6667, 0.3333, 0.4272], ["C", 0.8333, 0.6667, 0.4272], ["C", 0.8333, 0.1667, 0.4272], ["Si", 1.0, 0.5, 0.3852], ["Si", 0.1667, 0.8333, 0.3852], ["Si", 0.0, 0.0, 0.3852], ["Si", 0.1667, 0.3333, 0.3852], ["Si", 0.3333, 0.6667, 0.3852], ["Si", 0.3333, 0.1667, 0.3852], ["Si", 0.5, 0.5, 0.3852], ["Si", 0.6667, 0.8333, 0.3852], ["Si", 0.5, 1.0, 0.3852], ["Si", 0.6667, 0.3333, 0.3852], ["Si", 0.8333, 0.6667, 0.3852], ["Si", 0.8333, 0.1667, 0.3852], ["C", 0.1667, 0.6667, 0.3711], ["C", 0.3333, 0.0, 0.3711], ["C", 0.1667, 0.1667, 0.3711], ["C", 0.3333, 0.5, 0.3711], ["C", 0.5, 0.8333, 0.3711], ["C", 0.5, 0.3333, 0.3711], ["C", 0.6667, 0.6667, 0.3711], ["C", 0.8333, 0.0, 0.3711], ["C", 0.6667, 0.1667, 0.3711], ["C", 0.8333, 0.5, 0.3711], ["C", 0.0, 0.8333, 0.3711], ["C", 0.0, 0.3333, 0.3711], ["H", 0.1667, 0.6667, 0.3474], ["H", 0.3333, 0.0, 0.3474], ["H", 0.1667, 0.1667, 0.3474], ["H", 0.3333, 0.5, 0.3474], ["H", 0.5, 0.8333, 0.3474], ["H", 0.5, 0.3333, 0.3474], ["H", 0.6667, 0.6667, 0.3474], ["H", 0.8333, 0.0, 0.3474], ["H", 0.6667, 0.1667, 0.3474], ["H", 0.8333, 0.5, 0.3474], ["H", 0.0, 0.8333, 0.3474], ["H", 0.0, 0.3333, 0.3474], ["Si", 0.0039, 0.4997, 0.9996], ["Si", 0.166, 0.831, 0.9991], ["Si", 0.001, 0.0046, 0.0014], ["Si", 0.1701, 0.333, 0.0016], ["Si", 0.3357, 0.6667, 0.9997], ["Si", 0.3312, 0.1651, 0.0005], ["Si", 0.5023, 0.4956, 0.9978], ["Si", 0.6681, 0.8355, 0.9993], ["Si", 0.5034, 0.9983, 0.9992], ["Si", 0.6626, 0.3322, 0.0011], ["Si", 0.8368, 0.676, 0.9961], ["Si", 0.8315, 0.1711, 0.002], ["C", 0.167, 0.6654, 0.0141], ["C", 0.3346, 0.9984, 0.0124], ["C", 0.1678, 0.1671, 0.0151], ["C", 0.3371, 0.5005, 0.013], ["C", 0.5012, 0.8329, 0.0137], ["C", 0.4982, 0.3313, 0.0149], ["C", 0.6678, 0.6671, 0.012], ["C", 0.833, 0.0031, 0.0141], ["C", 0.6651, 0.1671, 0.015], ["C", 0.8353, 0.5035, 0.0107], ["C", 0.0016, 0.8362, 0.0132], ["C", 0.0022, 0.3347, 0.0145], ["Si", 0.1664, 0.6661, 0.0558], ["Si", 0.3337, 0.9995, 0.0553], ["Si", 0.1671, 0.1666, 0.0565], ["Si", 0.3347, 0.5003, 0.0554], ["Si", 0.5001, 0.8331, 0.0556], ["Si", 0.4993, 0.3329, 0.0561], ["Si", 0.6668, 0.6664, 0.0548], ["Si", 0.8329, 0.0003, 0.056], ["Si", 0.6657, 0.1661, 0.0564], ["Si", 0.834, 0.5015, 0.0549], ["Si", 0.9999, 0.8334, 0.0554], ["Si", 0.0006, 0.334, 0.0564], ["C", 0.1667, 0.5, 0.0698], ["C", 0.3333, 0.8333, 0.0698], ["C", 0.1667, 1.0, 0.0698], ["C", 0.3333, 0.3333, 0.0698], ["C", 0.5, 0.6667, 0.0698], ["C", 0.5, 0.1667, 0.0698], ["C", 0.6667, 0.5, 0.0698], ["C", 0.8333, 0.8333, 0.0698], ["C", 0.6667, 1.0, 0.0698], ["C", 0.8333, 0.3333, 0.0698], ["C", 0.0, 0.6667, 0.0698], ["C", 0.0, 0.1667, 0.0698], ["Si", 0.1667, 0.5, 0.1119], ["Si", 0.3333, 0.8333, 0.1119], ["Si", 0.1667, 1.0, 0.1119], ["Si", 0.3333, 0.3333, 0.1119], ["Si", 0.5, 0.6667, 0.1119], ["Si", 0.5, 0.1667, 0.1119], ["Si", 0.6667, 0.5, 0.1119], ["Si", 0.8333, 0.8333, 0.1119], ["Si", 0.6667, 1.0, 0.1119], ["Si", 0.8333, 0.3333, 0.1119], ["Si", 0.0, 0.6667, 0.1119], ["Si", 0.0, 0.1667, 0.1119], ["C", 0.1667, 0.6667, 0.1259], ["C", 0.3333, 0.0, 0.1259], ["C", 0.1667, 0.1667, 0.1259], ["C", 0.3333, 0.5, 0.1259], ["C", 0.5, 0.8333, 0.1259], ["C", 0.5, 0.3333, 0.1259], ["C", 0.6667, 0.6667, 0.1259], ["C", 0.8333, 0.0, 0.1259], ["C", 0.6667, 0.1667, 0.1259], ["C", 0.8333, 0.5, 0.1259], ["C", 0.0, 0.8333, 0.1259], ["C", 0.0, 0.3333, 0.1259], ["Si", 0.1667, 0.6667, 0.1679], ["Si", 0.3333, 0.0, 0.1679], ["Si", 0.1667, 0.1667, 0.1679], ["Si", 0.3333, 0.5, 0.1679], ["Si", 0.5, 0.8333, 0.1679], ["Si", 0.5, 0.3333, 0.1679], ["Si", 0.6667, 0.6667, 0.1679], ["Si", 0.8333, 0.0, 0.1679], ["Si", 0.6667, 0.1667, 0.1679], ["Si", 0.8333, 0.5, 0.1679], ["Si", 0.0, 0.8333, 0.1679], ["Si", 0.0, 0.3333, 0.1679], ["C", 1.0, 0.5, 0.1817], ["C", 0.1667, 0.8333, 0.1817], ["C", 0.0, 0.0, 0.1817], ["C", 0.1667, 0.3333, 0.1817], ["C", 0.3333, 0.6667, 0.1817], ["C", 0.3333, 0.1667, 0.1817], ["C", 0.5, 0.5, 0.1817], ["C", 0.6667, 0.8333, 0.1817], ["C", 0.5, 1.0, 0.1817], ["C", 0.6667, 0.3333, 0.1817], ["C", 0.8333, 0.6667, 0.1817], ["C", 0.8333, 0.1667, 0.1817], ["Si", 1.0, 0.5, 0.2238], ["Si", 0.1667, 0.8333, 0.2238], ["Si", 0.0, 0.0, 0.2238], ["Si", 0.1667, 0.3333, 0.2238], ["Si", 0.3333, 0.6667, 0.2238], ["Si", 0.3333, 0.1667, 0.2238], ["Si", 0.5, 0.5, 0.2238], ["Si", 0.6667, 0.8333, 0.2238], ["Si", 0.5, 1.0, 0.2238], ["Si", 0.6667, 0.3333, 0.2238], ["Si", 0.8333, 0.6667, 0.2238], ["Si", 0.8333, 0.1667, 0.2238], ["C", 0.1667, 0.6667, 0.2378], ["C", 0.3333, 0.0, 0.2378], ["C", 0.1667, 0.1667, 0.2378], ["C", 0.3333, 0.5, 0.2378], ["C", 0.5, 0.8333, 0.2378], ["C", 0.5, 0.3333, 0.2378], ["C", 0.6667, 0.6667, 0.2378], ["C", 0.8333, 0.0, 0.2378], ["C", 0.6667, 0.1667, 0.2378], ["C", 0.8333, 0.5, 0.2378], ["C", 0.0, 0.8333, 0.2378], ["C", 0.0, 0.3333, 0.2378], ["H", 0.1667, 0.6667, 0.2616], ["H", 0.3333, 0.0, 0.2616], ["H", 0.1667, 0.1667, 0.2616], ["H", 0.3333, 0.5, 0.2616], ["H", 0.5, 0.8333, 0.2616], ["H", 0.5, 0.3333, 0.2616], ["H", 0.6667, 0.6667, 0.2616], ["H", 0.8333, 0.0, 0.2616], ["H", 0.6667, 0.1667, 0.2616], ["H", 0.8333, 0.5, 0.2616], ["H", 0.0, 0.8333, 0.2616], ["H", 0.0, 0.3333, 0.2616], ["N", 0.127, 0.7174, 0.7869], ["O", 0.8862, 0.42, 0.6949], ["Al", 0.6465, 0.1118, 0.6795], ["O", 0.9453, 0.4789, 0.8167], ["Al", 0.6244, 0.905, 0.9319], ["Al", 0.62, 0.758, 0.8794], ["Ga", 0.4062, 0.418, 0.8848], ["O", 0.8301, 0.2052, 0.9653], ["O", 0.2459, 0.4138, 0.7502], ["O", 0.8284, 0.1896, 0.65], ["Al", 0.3378, 0.3335, 0.7329], ["Al", 0.6426, 0.4339, 0.7599], ["O", 0.5243, 0.178, 0.6938], ["Al", 0.4738, 0.3082, 0.9427], ["Ga", 0.9753, 0.0418, 0.791], ["O", 0.2701, 0.0873, 0.8524], ["Al", 0.5604, 0.1102, 0.89], ["Ga", 0.8948, 0.8681, 0.9383], ["O", 0.095, 0.8371, 0.8677], ["Al", 0.1378, 0.6148, 0.8192], ["O", 0.9334, 0.2749, 0.8638], ["Ga", 0.995, 0.3649, 0.6678], ["Al", 0.9536, 0.5344, 0.7776], ["N", 0.8623, 0.5237, 0.8776], ["Ga", 0.5811, 0.996, 0.8361], ["Ga", 0.8174, 0.7295, 0.7425], ["O", 0.3893, 0.9183, 0.8222], ["N", 0.6929, 0.0866, 0.9127], ["O", 0.6383, 0.3107, 0.9649], ["Al", 0.3504, 0.737, 0.8842], ["Al", 0.3213, 0.4862, 0.6697], ["O", 0.0027, 0.0215, 0.9649], ["O", 0.4803, 0.1969, 0.806], ["O", 0.2022, 0.6931, 0.7279], ["O", 0.7438, 0.7481, 0.7023], ["O", 0.1591, 0.8076, 0.9633], ["O", 0.2543, 0.3873, 0.8586], ["Ga", 0.8356, 0.3671, 0.8541], ["Al", 0.7061, 0.5508, 0.8756], ["O", 0.0794, 0.9885, 0.9149], ["O", 0.4009, 0.4018, 0.6967], ["O", 0.3585, 0.1654, 0.6466], ["Al", 0.159, 0.506, 0.7293], ["O", 0.9802, 0.5052, 0.6447], ["Al", 0.1813, 0.6714, 0.9476], ["O", 0.4604, 0.6515, 0.6971], ["O", 0.1604, 0.448, 0.6935], ["O", 0.9683, 0.1024, 0.7515], ["O", 0.9619, 0.7143, 0.6853], ["O", 0.8129, 0.6579, 0.6441], ["O", 0.4038, 0.9357, 0.88], ["O", 0.5034, 0.4669, 0.9626], ["O", 0.5825, 0.5776, 0.8982], ["O", 0.6663, 0.8269, 0.6457], ["O", 0.6698, 0.4806, 0.69], ["Ga", 0.5049, 0.82, 0.6619], ["Al", 0.5235, 0.7929, 0.7234], ["Al", 0.3895, 0.1114, 0.7242], ["O", 0.6748, 0.5008, 0.7998], ["Ga", 0.0589, 0.8523, 0.7822], ["O", 0.1944, 0.6823, 0.8547], ["Al", 0.2799, 0.9192, 0.8515], ["O", 0.1814, 0.6695, 0.9084], ["Al", 0.8394, 0.5322, 0.67], ["O", 0.5398, 0.2167, 0.9173], ["O", 0.2233, 0.5182, 0.8068], ["O", 0.3771, 0.3645, 0.8132], ["O", 0.6859, 0.2763, 0.7615], ["O", 0.5672, 0.9284, 0.6973], ["O", 0.6099, 0.5747, 0.744], ["Al", 0.5858, 0.5748, 0.7038], ["O", 0.6293, 0.0121, 0.7942], ["O", 0.4337, 0.658, 0.8592], ["Al", 0.2972, 0.1621, 0.8151], ["O", 0.8494, 0.7037, 0.9599], ["O", 0.7318, 0.7019, 0.8536], ["N", 0.1512, 0.0453, 0.7928], ["O", 0.9804, 0.9623, 0.6458], ["O", 0.3447, 0.6516, 0.646], ["Al", 0.0728, 0.256, 0.8486], ["Ga", 0.5171, 0.3322, 0.6686], ["Al", 0.2873, 0.8042, 0.7608], ["O", 0.153, 0.3172, 0.965], ["Al", 0.5856, 0.8342, 0.7808], ["O", 0.3205, 0.1695, 0.9638], ["N", 0.0062, 0.4181, 0.7564], ["O", 0.5506, 0.3961, 0.8596], ["Ga", 0.1102, 0.7873, 0.7101], ["N", 0.5044, 0.995, 0.6481], ["O", 0.0294, 0.4926, 0.961], ["Al", 0.8219, 0.0285, 0.7242], ["O", 0.4962, 0.7755, 0.9081], ["O", 0.5418, 0.6862, 0.8051], ["O", 0.0119, 0.2151, 0.9179], ["Ga", 0.834, 0.3293, 0.7321], ["O", 0.3985, 0.0016, 0.7552], ["O", 0.333, 0.2937, 0.9157], ["Al", 0.1048, 0.0037, 0.8763], ["O", 0.7772, 0.8836, 0.9088], ["Al", 0.5461, 0.1165, 0.7801], ["Al", 0.6536, 0.1743, 0.9444], ["Ga", 0.7207, 0.6935, 0.813], ["O", 0.2389, 0.1499, 0.7229], ["O", 0.779, 0.1576, 0.7115], ["O", 0.0399, 0.2298, 0.8084], ["Ga", 0.1561, 0.1661, 0.937], ["O", 0.3283, 0.6707, 0.9637], ["O", 0.4669, 0.4737, 0.6454], ["O", 0.6759, 0.3503, 0.6448], ["O", 0.6453, 0.1868, 0.8542], ["Al", 0.0525, 0.6624, 0.8809], ["O", 0.6826, 0.9358, 0.8588], ["O", 0.0047, 0.0804, 0.8633], ["Ga", 0.8504, 0.0901, 0.89], ["O", 0.8363, 0.5538, 0.7529], ["N", 0.8562, 0.8259, 0.7868], ["O", 0.9346, 0.9989, 0.6998], ["Al", 0.3736, 0.5318, 0.8277], ["O", 0.162, 0.3549, 0.6457], ["O", 0.6846, 0.8834, 0.7459], ["O", 0.4266, 0.7615, 0.7582], ["O", 0.4687, 0.2933, 0.7468], ["O", 0.1923, 0.8528, 0.6443], ["O", 0.2821, 0.9526, 0.6995], ["Al", 0.3381, 0.9969, 0.6623], ["Al", 0.0017, 0.3138, 0.9479], ["Al", 0.8778, 0.8276, 0.6726], ["O", 0.5329, 0.0059, 0.9628], ["Al", 0.1172, 0.3687, 0.7808], ["O", 0.6838, 0.853, 0.9633], ["Al", 0.0596, 0.0306, 0.7282], ["Al", 0.5427, 0.3692, 0.8217], ["N", 0.0285, 0.8524, 0.7398]]}, "definitions": "The barrier for holes is the channel's valence edge less the insulator's, and that for electrons is the insulator's conduction edge less the channel's. By our own rule, the glass's valence edge passes over one filled level for every 20 anions, which in oxides usually puts it 0.2 to 0.7 eV under the highest, and with nitrogen can put it further. Its conduction edge passes over up to as many empty levels that are spread over fewer than ten atoms.", "run_times": ["r²SCAN and HSE06 on the channel's crystal (8 atoms): 8 s on 16 vCPUs (Intel Xeon).", "melt, quench and vibrations of the glass with PET-MAD, 6 runs (124 atoms): 2,344 to 2,467 s each on 4 vCPUs (AMD EPYC).", "r²SCAN relaxation of the glass in the DFT code, 6 runs (124 atoms): 138 to 359 s each on 16 vCPUs (AMD EPYC).", "levels of the glass in the DFT code, once with HSE06 and twice with dielectric-dependent PBE0, 6 runs (124 atoms): 211 to 644 s each on 16 vCPUs (AMD EPYC, Intel Xeon).", "melt and quench of the insulator on the channel with PET-MAD, 10 runs (301 atoms): 764 to 3,378 s each on 16 vCPUs (AMD EPYC, Intel Xeon).", "r²SCAN relaxation of the stack in the DFT code, 10 runs (397 atoms): 157 to 573 s each on 16 vCPUs (AMD EPYC, Intel Xeon)."]}